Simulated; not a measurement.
{"formula": "Pd6Sn2P", "space_group": "P-62m", "property": "orbital make-up of the electronic states", "method": {"name": "r²SCAN, with Löwdin's projections of the states", "program": "our DFT code", "known_error": "In our tests on 61 crystals, our DFT code and VASP agreed within 0.05 eV on a centre and 1 point on a share nine times in ten, but another choice of orbitals often changes a share by 10 to 60% of itself, and typically moves a centre by 0.1 eV, or by 0.3 for an early metal's d and 0.7 for a metal's p."}, "notes": ["Our DFT code projects the states on free atoms' orbitals, made orthogonal by Löwdin's method, and our own script averages over energy, so counts and shares are approximate.", "A shell's centre is the mean energy of the middle 80% of its filled states, over all its element's atoms, and its marks are the means around their 10% and 90% points. Its count includes its share of the bonds, so a formally empty shell has one too.", "Energies are from the Fermi level, and states are counted down to −12 eV, or −17 for Sn 5s, Sn 5p and P 3p. A shell may have gaps between its marks, so its centre is a mean and needn't be a level. Weight in a distant band can pull a mark far out, and the centre too.", "Densities of states are of both spins, and are converged to about 5%, except beside narrow peaks and in dips. Those at the Fermi level are averaged over about 0.1 eV, so beside a steep edge they take in its tail.", "The rest of the states lies in shells that aren't named, such as most elements' outer s, or in no orbital, as between the atoms. Most metals' empty p shells aren't projected on, so their neighbours' counts and shares take in part of that weight.", "These states are calculated without spin–orbit coupling, which would split Sn 5p."], "structure": {"cell": {"a": 6.979, "c": 3.43}, "sites": [["Pd", "3f", 0.2453, 0, 0], ["Pd", "3g", 0.6153, 0, 0.5], ["Sn", "2c", "1/3", "2/3", 0], ["P", "1b", 0, 0, 0.5]], "relaxed_in": "r²SCAN", "starting_structure": "a calculated one from the Alexandria database"}, "values": {"filled_shells": {"Pd 4d": {"electrons_per_atom": 9.3, "centre_eV": -3.68, "lower_mark_eV": -5.7, "upper_mark_eV": -2.1}, "Sn 5s": {"electrons_per_atom": 1.4, "centre_eV": -8.54, "lower_mark_eV": -10.2, "upper_mark_eV": -2.5}, "Sn 5p": {"electrons_per_atom": 2.6, "centre_eV": -4.23, "lower_mark_eV": -6.7, "upper_mark_eV": -1.1}, "P 3p": {"electrons_per_atom": 3.5, "centre_eV": -5.75, "lower_mark_eV": -7.4, "upper_mark_eV": -1.4}}, "states_at_the_fermi_level_per_eV_per_atom": 0.19, "mean_states_per_eV_per_atom_in_ranges_from_the_fermi_level": {"−1.5 to 0 eV": 0.26, "−0.3 to 0 eV": 0.15, "0 to 0.3 eV": 0.27, "0 to 1.5 eV": 0.41}, "shares_at_the_fermi_level_percent": {"Pd 4d": 43, "Sn 5p": 28, "P 3p": 12, "Sn 5s": 5, "the rest": 11}, "states_at_the_fermi_level_per_eV_per_atom_of_its_element": {"Pd 4d": 0.12, "Sn 5s": 0.045, "Sn 5p": 0.23, "P 3p": 0.21}}, "ground_state": {"method": "r²SCAN", "program": "our DFT code", "energy_above_hull_meV_per_atom": 4, "magnetic_order": "none"}, "notes_on_the_results": {"notes": ["Within 1.5 eV of the Fermi level the density of states, per eV and atom and averaged over about 0.1 eV, is highest (0.60) at +0.55 eV. It stays above half of that from +0.23 to +1.28 eV. Within 1.5 eV of the Fermi level it is lowest (0.14) at −0.30 eV."]}, "run_times": {"this_property": ["Our DFT code, r²SCAN single point with density of states (9 atoms, 360 k-points, 2,299-point k-mesh for the density of states): 84 s on 4 vCPUs (AMD EPYC)."]}}